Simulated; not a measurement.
{"material": "amorphous SiO₂/largely crystalline HfO₂ with an oxide layer of 75% Zr and 25% Al", "family": "dipole layers between amorphous silica and largely crystalline hafnia", "design": {"dopant": "Zr", "codopant": "Al", "share": 25}, "added_cations_1e14_per_cm2": {"Al": 1.81, "Zr": 5.44}, "method": "Learned potentials made this structure. NEP89 quenched the two films, and PET-MAD relaxed them, and then, with every mass set to 25 u, melted the middle of the stack at 5000 K, held it at 3200 K for 4.5 ps, cooled it to 1400 K in 9 ps and then to 100 K, and relaxed it. r²SCAN at 500 eV (PAW, Γ point, dipole correction) then relaxed it for up to 12 steps, towards 0.12 eV/Å. Atoms tagged 0 stayed where the potentials put them, and those tagged 2 moved as one body. The undoped stacks' and crystalline oxides' values were calculated beforehand in the DFT code, with the same PAW files. A threshold shift is the vacuum step of a blank, which is the same stack with a layer of HfO₂, less this stack's.", "check_against_measurements": "This method missed its check: for six elements, differences between mean shifts were 0.32 V off, where 0.25 was allowed and predicting no change gives 0.44. That supports a large change's direction, and not its size. The other quantities are unchecked. Measured with Al alone, in other stacks: +40 mV for each 10¹⁴/cm² (Suarez-Segovia et al., IEEE Electron Device Letters), and +0.12 V for 0.56 nm of its oxide (Zheng et al., IEEE Transactions on Electron Devices, 2022). No measured shift was compared for Zr.", "limits": "There is no silicon channel, gate metal or fixed charge, and the layer was put at the interface by hand. The potentials have no explicit long-range electrostatics. PET-MAD's energies favour large dipoles more than r²SCAN's do, so it probably exaggerates differences between layers. The slab's free faces can set its gap. The melt's height is fixed by an assumed volume for each oxide, which the added thickness mostly repeats.", "note": "This is one small glass. Its step scatters from glass to glass by 0.6 to 1.2 V, depending on the layer, so only the mean of many is a prediction. A state's shares are as the DFT code divides it among the atoms, and another division would give other shares.", "zero_of_the_shifts": "The blank only adds HfO₂ to HfO₂, which should shift nothing, yet its vacuum step lies 0.26 ± 0.05 V from that of the stack with no layer, for an unknown cause. So the zero of these shifts is unsure by about that much, and those from the blank were mostly more negative than the measured ones. This layer's mean shift is negative from the blank and positive from the stack with no layer, so the calculation doesn't show which way it moves a threshold.", "threshold_shift_of_all_cells_V": {"mean": -0.049, "standard_error": 0.066, "cells": 128, "mean_from_the_stack_with_no_layer": 0.216}, "r2SCAN": {"vacuum_step_hafnia_less_silica_eV": -1.435, "slab_gap_eV": 4.133, "highest_filled_state_shares": {"O": 0.95, "Si": 0.0, "Hf": 0.05, "Zr": 0.0, "Al": 0.0}, "lowest_empty_state_shares": {"O": 0.39, "Si": 0.0, "Hf": 0.21, "Zr": 0.4, "Al": 0.0}, "threshold_shift_V": -0.188, "largest_force_left_eV_per_angstrom": 0.126, "dopants": {"Al": {"effective_coordination_number": 4.28, "oxygen_bond_angstrom": 1.793, "share_of_its_oxygens_on_Si": 0.67, "share_of_its_oxygens_on_Hf": 0.22}, "Zr": {"effective_coordination_number": 4.74, "oxygen_bond_angstrom": 2.057, "share_of_its_oxygens_on_Si": 0.32, "share_of_its_oxygens_on_Hf": 0.64}}, "Si_O_Si_bridges": 41, "oxygens_on_one_Si": 14, "O_O_bonds": 0}, "structure_from_the_learned_potentials": {"cell_angstrom": [10.5, 10.5, 29.0], "elements": "O Si O Si O O O Si Si Si Si O O O O O O O Si O O O O O O O O Si Si O O O Si Si Si Si O O O O O Si O Si Si O O Si O O O Si Si Si O O Si O O O O O O O O O O Si Si O O Si O O O O Hf O Hf O Hf O O O O O O O Hf O O O O Hf O Hf Hf Hf Hf Hf O O O O O O O O Hf Hf O O O O O O O O Hf Hf O O Hf O Hf O O Hf O Hf O Hf O O Hf O Hf O Hf Hf O Hf O O Zr Zr Al O Zr O Zr O O Zr O O O O O O O O Zr Al O O O", "tags": "11100011011101111000110011011101001011001111000111100000000100000100000112211211111112122112122122112222121111211122211212222222211211212212112211111111111111111111111", "positions_angstrom": [[8.437, 5.194, 12.182], [3.062, 2.326, 12.14], [6.127, 2.821, 9.278], [8.991, 2.382, 6.352], [5.299, 9.043, 7.252], [9.316, 6.219, 5.266], [1.994, 1.529, 13.096], [8.454, 0.615, 11.498], [4.609, 7.704, 7.835], [2.072, 5.071, 11.29], [8.872, 0.127, 17.547], [1.829, 10.229, 10.158], [9.418, 9.768, 7.614], [10.061, 0.352, 11.462], [7.065, 5.305, 9.672], [2.866, 6.463, 11.217], [4.478, 4.922, 9.561], [3.86, 3.095, 8.14], [1.38, 1.75, 6.711], [6.755, 5.609, 5.259], [6.039, 3.989, 11.618], [4.429, 7.791, 9.447], [10.026, 8.776, 5.265], [5.055, 3.831, 6.0], [7.922, 1.469, 12.782], [8.168, 1.476, 10.186], [8.08, 2.36, 7.706], [4.215, 7.388, 11.03], [9.656, 5.933, 11.476], [9.447, 7.517, 11.837], [10.437, 7.407, 7.464], [7.936, 1.346, 17.01], [5.292, 5.45, 5.932], [2.692, 6.386, 6.283], [2.644, 0.876, 9.412], [8.342, 5.941, 8.892], [5.501, 6.598, 11.485], [9.622, 5.705, 9.851], [0.071, 2.704, 6.625], [8.96, 0.892, 5.648], [1.951, 4.455, 9.776], [0.556, 9.668, 10.939], [0.614, 5.391, 11.952], [8.324, 8.479, 12.485], [9.948, 10.167, 6.116], [8.339, 5.241, 7.451], [8.464, 3.611, 5.433], [7.253, 1.726, 8.91], [7.763, 9.614, 11.462], [1.088, 8.907, 12.252], [4.504, 1.94, 12.725], [4.161, 2.634, 6.618], [5.199, 0.071, 7.766], [8.218, 5.172, 5.832], [0.951, 0.298, 6.113], [2.693, 2.35, 5.946], [10.4, 7.28, 5.833], [2.547, 5.174, 7.377], [3.906, 0.121, 8.745], [10.346, 8.741, 9.819], [8.208, 7.57, 8.733], [5.4, 6.366, 7.299], [3.919, 6.022, 5.249], [6.625, 0.3, 8.474], [1.715, 1.569, 8.275], [3.016, 1.935, 10.572], [4.995, 1.237, 6.64], [9.597, 8.398, 8.464], [3.162, 4.442, 8.704], [3.12, 7.67, 7.177], [1.366, 6.71, 5.432], [5.883, 4.233, 10.008], [2.653, 5.842, 16.746], [1.838, 9.712, 23.746], [1.839, 6.214, 23.751], [6.118, 0.634, 14.6], [9.728, 4.599, 19.498], [1.836, 2.711, 23.747], [4.573, 0.894, 19.506], [0.335, 6.278, 20.085], [0.821, 0.967, 19.52], [3.905, 8.616, 12.077], [5.001, 4.57, 17.851], [5.568, 6.032, 20.1], [1.683, 3.817, 15.275], [4.243, 4.464, 21.737], [9.887, 7.224, 15.129], [9.493, 4.47, 21.736], [2.989, 7.963, 23.322], [5.28, 9.602, 20.054], [0.298, 9.663, 20.162], [9.496, 7.962, 21.738], [3.782, 9.465, 15.3], [2.985, 0.962, 23.319], [6.764, 0.965, 21.934], [3.882, 7.592, 16.161], [0.403, 9.712, 22.217], [5.654, 6.214, 22.221], [4.49, 7.772, 19.511], [6.702, 5.676, 18.34], [9.49, 0.968, 21.734], [1.518, 4.464, 21.932], [9.529, 9.716, 23.685], [9.527, 2.716, 23.687], [5.614, 7.144, 15.359], [9.531, 6.214, 23.693], [8.39, 9.611, 18.706], [5.655, 7.37, 17.93], [1.604, 6.611, 18.436], [3.287, 3.746, 16.564], [6.768, 4.465, 21.931], [2.691, 1.67, 16.285], [0.245, 2.861, 20.043], [5.148, 0.755, 17.626], [4.239, 0.963, 21.737], [7.09, 6.213, 23.75], [4.28, 9.715, 23.695], [2.728, 3.498, 18.48], [5.984, 2.946, 13.568], [8.235, 0.964, 23.319], [3.112, 8.124, 18.032], [4.28, 6.211, 23.69], [8.239, 7.963, 23.321], [1.523, 7.963, 21.931], [2.986, 4.461, 23.321], [7.087, 2.716, 23.748], [6.77, 7.962, 21.933], [5.65, 2.715, 22.221], [7.089, 9.712, 23.748], [9.473, 8.139, 19.524], [10.326, 0.798, 17.859], [5.651, 9.713, 22.222], [7.435, 5.227, 16.53], [8.208, 3.858, 18.483], [0.4, 2.714, 22.218], [0.24, 5.136, 17.685], [8.237, 4.464, 23.32], [1.514, 0.963, 21.93], [8.546, 3.384, 16.441], [0.402, 6.215, 22.221], [5.222, 2.723, 20.082], [4.055, 4.386, 19.625], [4.245, 7.969, 21.74], [4.277, 2.713, 23.689], [8.076, 0.779, 14.77], [4.556, 0.819, 15.816], [6.724, 5.64, 12.186], [0.989, 9.992, 14.822], [2.574, 8.905, 13.526], [3.062, 6.213, 19.769], [0.617, 5.6, 15.573], [8.367, 6.388, 19.304], [6.367, 4.989, 13.851], [1.209, 1.596, 14.93], [8.894, 9.428, 13.716], [2.432, 7.283, 14.662], [2.687, 0.68, 19.219], [7.283, 7.428, 13.123], [9.804, 1.951, 15.283], [2.777, 3.937, 12.224], [8.954, 9.78, 16.134], [4.702, 2.954, 15.275], [7.328, 6.371, 14.891], [10.063, 8.953, 15.011], [7.395, 2.808, 14.992], [9.532, 4.614, 15.199], [0.229, 7.962, 18.029]]}, "structure_after_r2SCAN": {"cell_angstrom": [10.5, 10.5, 29.0], "elements": "O Si O Si O O O Si Si Si Si O O O O O O O Si O O O O O O O O Si Si O O O Si Si Si Si O O O O O Si O Si Si O O Si O O O Si Si Si O O Si O O O O O O O O O O Si Si O O Si O O O O Hf O Hf O Hf O O O O O O O Hf O O O O Hf O Hf Hf Hf Hf Hf O O O O O O O O Hf Hf O O O O O O O O Hf Hf O O Hf O Hf O O Hf O Hf O Hf O O Hf O Hf O Hf Hf O Hf O O Zr Zr Al O Zr O Zr O O Zr O O O O O O O O Zr Al O O O", "tags": "11100011011101111000110011011101001011001111000111100000000100000100000112211211111112122112122122112222121111211122211212222222211211212212112211111111111111111111111", "positions_angstrom": [[8.512, 5.124, 12.16], [3.241, 2.28, 12.15], [6.158, 2.817, 9.324], [8.991, 2.382, 6.352], [5.299, 9.043, 7.252], [9.316, 6.219, 5.266], [2.267, 1.387, 13.127], [8.456, 0.56, 11.518], [4.609, 7.704, 7.835], [2.147, 5.028, 11.324], [9.272, -0.108, 17.561], [1.828, 10.289, 10.193], [9.418, 9.768, 7.614], [10.065, 0.308, 11.513], [7.066, 5.322, 9.658], [2.968, 6.414, 11.311], [4.486, 4.904, 9.581], [3.86, 3.095, 8.14], [1.38, 1.75, 6.711], [6.755, 5.609, 5.259], [6.11, 4.031, 11.64], [4.455, 7.743, 9.447], [10.026, 8.776, 5.265], [5.055, 3.831, 6.0], [7.918, 1.414, 12.813], [8.175, 1.413, 10.199], [8.08, 2.36, 7.706], [4.299, 7.357, 11.034], [9.714, 5.873, 11.44], [9.477, 7.458, 11.786], [10.437, 7.407, 7.464], [8.307, 1.116, 17.071], [5.292, 5.45, 5.932], [2.692, 6.386, 6.283], [2.664, 0.899, 9.416], [8.342, 5.941, 8.892], [5.6, 6.611, 11.526], [9.647, 5.673, 9.816], [0.071, 2.704, 6.625], [8.96, 0.892, 5.648], [1.98, 4.454, 9.801], [0.574, 9.658, 10.938], [0.676, 5.365, 11.942], [8.385, 8.398, 12.506], [9.948, 10.167, 6.116], [8.339, 5.241, 7.451], [8.464, 3.611, 5.433], [7.266, 1.717, 8.92], [7.777, 9.554, 11.534], [1.128, 8.826, 12.196], [4.734, 1.974, 12.679], [4.161, 2.634, 6.618], [5.199, 0.071, 7.766], [8.218, 5.172, 5.832], [0.951, 0.298, 6.113], [2.693, 2.35, 5.946], [10.4, 7.28, 5.833], [2.547, 5.174, 7.377], [3.906, 0.121, 8.745], [10.366, 8.752, 9.804], [8.208, 7.57, 8.733], [5.4, 6.366, 7.299], [3.919, 6.022, 5.249], [6.625, 0.3, 8.474], [1.715, 1.569, 8.275], [3.13, 1.93, 10.573], [4.995, 1.237, 6.64], [9.597, 8.398, 8.464], [3.162, 4.442, 8.704], [3.12, 7.67, 7.177], [1.366, 6.71, 5.432], [5.911, 4.248, 10.027], [3.015, 5.624, 16.594], [2.333, 9.406, 23.731], [2.334, 5.908, 23.736], [6.41, 0.131, 14.72], [10.226, 4.314, 19.473], [2.332, 2.405, 23.732], [5.037, 0.615, 19.49], [0.88, 5.955, 20.064], [1.25, 0.677, 19.498], [3.991, 8.632, 12.013], [5.434, 4.355, 17.843], [6.048, 5.683, 20.111], [1.966, 3.613, 15.272], [4.738, 4.158, 21.722], [9.959, 7.012, 15.115], [9.988, 4.164, 21.721], [3.484, 7.656, 23.307], [5.753, 9.334, 20.042], [0.81, 9.348, 20.14], [9.992, 7.656, 21.722], [3.906, 9.302, 15.168], [3.48, 0.656, 23.304], [7.259, 0.658, 21.919], [4.043, 7.428, 15.965], [0.898, 9.406, 22.202], [6.149, 5.908, 22.206], [5.09, 7.491, 19.45], [7.225, 5.373, 18.414], [9.985, 0.662, 21.719], [2.013, 4.158, 21.917], [10.024, 9.41, 23.67], [10.022, 2.41, 23.672], [5.869, 7.003, 15.519], [10.026, 5.908, 23.678], [8.899, 9.341, 18.732], [6.518, 7.188, 18.144], [2.12, 6.278, 18.407], [3.615, 3.547, 16.526], [7.263, 4.159, 21.916], [2.958, 1.488, 16.303], [0.708, 2.556, 20.032], [5.452, 0.494, 17.568], [4.734, 0.657, 21.722], [7.585, 5.907, 23.735], [4.775, 9.409, 23.68], [3.078, 3.417, 18.453], [6.286, 2.883, 13.502], [8.73, 0.658, 23.304], [3.717, 7.804, 17.925], [4.775, 5.905, 23.675], [8.734, 7.657, 23.306], [2.018, 7.657, 21.916], [3.481, 4.155, 23.306], [7.582, 2.41, 23.733], [7.265, 7.656, 21.918], [6.145, 2.409, 22.206], [7.584, 9.406, 23.732], [9.996, 7.846, 19.498], [10.754, 0.539, 17.816], [6.146, 9.406, 22.207], [7.786, 5.006, 16.513], [8.678, 3.607, 18.456], [0.895, 2.408, 22.203], [0.669, 4.888, 17.642], [8.732, 4.158, 23.305], [2.009, 0.657, 21.915], [8.851, 3.16, 16.404], [0.897, 5.909, 22.206], [5.681, 2.436, 20.04], [4.52, 4.123, 19.606], [4.74, 7.663, 21.725], [4.772, 2.407, 23.674], [8.279, 0.565, 14.832], [4.809, 0.594, 15.778], [6.812, 5.654, 12.27], [1.165, 9.8, 14.777], [2.632, 8.776, 13.446], [3.595, 5.984, 19.726], [0.904, 5.403, 15.541], [8.925, 6.064, 19.36], [6.612, 4.89, 13.925], [1.465, 1.422, 14.961], [9.06, 9.297, 13.714], [2.492, 7.101, 14.556], [3.135, 0.513, 19.231], [7.389, 7.329, 13.192], [10.06, 1.765, 15.258], [2.834, 3.872, 12.25], [9.237, 9.563, 16.143], [4.993, 2.699, 15.246], [7.626, 6.268, 14.991], [10.247, 8.738, 14.962], [7.576, 2.562, 15.059], [9.856, 4.384, 15.167], [0.765, 7.651, 17.999]]}, "run_times": ["melt and quench of 2 cells with the learned potential PET-MAD, 64 runs (167 atoms): 2,811 to 7,148 s each on 4 vCPUs (AMD EPYC, Intel Xeon).", "r²SCAN relaxation, 128 runs (167 atoms): 130 to 963 s each on 16 vCPUs (AMD EPYC, Intel Xeon).", "HSE06 single point, 4 runs (167 atoms): 444 to 1,041 s each on 16 vCPUs (AMD EPYC, Intel Xeon)."]}